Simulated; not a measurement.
{"formula": "EuB3O6", "space_group": "C2/c", "property": "lattice thermal conductivity", "of": {"temperature_K": 300}, "method": {"name": "harmonic phonons by finite displacements in r²SCAN", "program": "Our DFT code for the forces and phonopy 4.13 for the interpolation, with our own scripts for the force constants and sums", "known_error": "In our tests of r²SCAN, 11 of 136 crystals with a measured structure had an imaginary mode, and in 7 crystals whose lowest mode was at 20i to 73i cm⁻¹, VASP's lay within 9 cm⁻¹ of it."}, "notes": ["The electrons are smeared by 0.15 eV, which weakens any anomaly that comes from the Fermi surface.", "The k-points can move a metal's low modes far: in our tests a denser mesh raised one by half in one metal, and made a large imaginary one real in another.", "Wavevectors q are in the reciprocal axes of the conventional cell.", "The remaining notes are on the crystal's structure and ground state.", "r²SCAN puts Eu's filled 4f levels too high, which narrows the gap of a compound of divalent Eu or closes it, and its volume can be 5% too small. It also binds trivalent Eu too weakly, by about 0.6 eV for each Eu atom beyond its usual error, in our test against measurement.", "Beside the open 4f shell of trivalent Ce, Eu or Yb, the gap in r²SCAN usually opens at the 4f levels, and was 4 to 8 times too narrow in our tests on five oxides.", "r²SCAN can choose the wrong magnetic order, or give one to a crystal that really has none."], "caution": "Some of these results are doubtful; see the notes after them.", "structure": {"cell": {"a": 9.807, "b": 8.146, "c": 6.275, "beta": 126.86}, "sites": [["Eu", "4e", 0, 0.2147, 0.25], ["B", "4e", 0, 0.7717, 0.25], ["B", "8f", 0.2326, 0.4339, 0.0935], ["O", "8f", 0.1005, 0.323, 0.9946], ["O", "8f", 0.1027, 0.1219, 0.7062], ["O", "8f", 0.2146, 0.4102, 0.5159]], "relaxed_in": "r²SCAN", "starting_structure": "a measured one from the Crystallography Open Database"}, "values": {"conductivity_W_per_m_K": null}, "ground_state": {"method": "r²SCAN", "program": "our DFT code", "energy_above_hull_meV_per_atom": 19, "magnetic_order": "ferromagnetic", "kind_of_order_is_decided_in_this_method": false}, "notes_on_the_results": {"notes": ["No conductivity was calculated, since the Boltzmann equation needs every phonon to be real.", "There are imaginary modes at 1 of the 6 wavevectors that were calculated. The lowest calculated mode is 37i cm⁻¹ at the zone-boundary point q = (1, 0, 0). It has 86% of its kinetic energy on O and 12% on Eu. O moves furthest. So in r²SCAN the crystal would distort at 0 K, but that functional can invent such a mode in a magnetic metal. In our test it gave a stable ferromagnet (hcp Co) a mode of about 250i cm⁻¹ in two codes, where PBEsol has a real one at 266 cm⁻¹.", "The remaining notes are on the crystal's structure and ground state.", "Its Eu has a moment of about 6 μB, which marks it as trivalent, or nearly so. The real trivalent ion has no moment in its ground state, since its orbital moment, which is left out here, cancels its spin. r²SCAN also puts its one empty majority-spin 4f level at or just above the Fermi level, which closes any real gap or makes it far too narrow.", "The magnetic order is undecided, since the lowest states are too close to rank with confidence."]}, "run_times": {"this_property": ["Our DFT code, r²SCAN single point, 188 runs (spin-polarised): from 26 s (20 atoms, 6×6×6 k-mesh) to 3.6 min (40 atoms, 240 k-points) on 16 vCPUs (AMD EPYC), summing to 5.2 h.", "phonopy, phonon spectrum and thermal properties from given force constants (20 atoms): 3 s on 4 vCPUs (AMD EPYC).", "phonopy, phonon density of states from given force constants (20 atoms): 2 s on 4 vCPUs (AMD EPYC).", "Together these used 83 vCPU-hours."]}}